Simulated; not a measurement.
{"formula": "Y2AlSi2", "space_group": "Immm", "property": "surface energy and work function", "of": {"face": "(1 2 1)", "termination": "Y, with Si at 0.29 Å beneath it as cut"}, "method": {"name": "r²SCAN on a slab", "program": "dft", "known_error": "In our r²SCAN tests, work functions were 0.2 eV too low on average and up to 0.7 (37 faces of 16 crystals), and five elements' mean surface energies within 21% of measurement; compounds' are untested."}, "notes": ["The surface stress is rough: in our test on one face of a metal, it went from 0.8 to 1.9 N/m with the mesh and the thickness.", "The cut breaks 13.3 Y–Al (3.26 to 3.39 Å), 13.3 Y–Si (3.00 to 3.03 Å), 8.9 Y–Y (3.57 Å), 4.4 Al–Si (2.63 Å) and 2.2 Si–Si (2.39 Å) bonds per nm², for the two new faces together.", "The slab is bare and stoichiometric. A learned potential (PET-OMat) chose its cut and starting positions, from which r²SCAN relaxed it. A reconstruction may have been missed, and no other thickness was tried."], "values": {"surface_energy_J_per_m2": 1.19, "work_function_eV": 3.42, "tensile_surface_stress_averaged_over_directions_N_per_m": 1.2, "outer_atoms_move_out_from_slab_middle_A": {"Y": -0.1}}, "structure": {"cell": {"a": 4.082, "b": 5.698, "c": 8.751}, "sites": [["Y", "4i", 0, 0, 0.2899], ["Al", "2b", 0, 0.5, 0.5], ["Si", "4g", 0, 0.2899, 0]], "relaxed_in": "r²SCAN", "starting_structure": "a measured one from the Crystallography Open Database", "slab": {"atoms": 30, "thickness_A": 13.5, "surface_cell": {"a": 5.61, "b": 8.05, "gamma": 91.9}}}, "ground_state": {"method": "r²SCAN", "program": "dft", "energy_above_hull_meV_per_atom": 0, "magnetic_order": "none"}, "run_times": {"this_property": ["The learned potential PET-OMat, first guess at the structure, which DFT may not use (5 atoms): 7 s on 4 vCPUs (AMD EPYC).", "The learned potential PET-OMat, screening and relaxations of candidate slabs, 3 runs (at most 112 atoms): from 19 s (1 face) to 95 s (12 faces) on 16 vCPUs (AMD EPYC), summing to 2.3 min.", "r²SCAN relaxation in a fixed cell, 4 runs (cell with vacuum): from 40 s (15 atoms, 81 k-points, 4 steps) to 3.6 min (30 atoms, 35 k-points, 5 steps) on 16 vCPUs, summing to 8.6 min.", "r²SCAN single point, 6 runs: from 6 s (5 atoms, 14×14×14 k-mesh) to 43 s (30 atoms, 70 k-points, cell with vacuum) on 16 vCPUs, summing to 2.9 min.", "r²SCAN single point, 2 runs (5 atoms): 67 s (2,030 k-points) and 75 s (2,100 k-points) on 4 vCPUs (Intel Xeon).", "Together these used 3.8 vCPU-hours.", "These runs were for 4 cuts of its faces together."]}}